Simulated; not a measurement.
{"formula": "CsCaMnCl5", "space_group": "C2/c", "property": "band gap", "method": {"name": "HSE06, without phonons or spin–orbit coupling", "program": "dft"}, "notes": ["Excitations within a partly filled d shell can absorb light far below this gap.", "The remaining notes are on the crystal's structure and ground state.", "r²SCAN+U+rVV10 can choose the wrong magnetic order, or give one to a crystal that really has none."], "caution": "The crystal's structure or ground state is in some doubt; see the notes after the results.", "values": {"band_gap_eV": 5.71, "gap_type": "direct", "valence_top_at": "Γ", "conduction_bottom_at": "Γ", "least_direct_gap_eV": 5.71, "sizes_of_the_largest_moments_within_atomic_spheres_μB": {"Mn": 4.36}}, "structure": {"cell": {"a": 9.048, "b": 12.349, "c": 9.78, "beta": 112.01}, "sites": [["Cs", "4e", 0, 0.3455, 0.25], ["Ca", "4a", 0, 0, 0], ["Mn", "4e", 0, 0.6874, 0.25], ["Cl", "4e", 0, 0.0755, 0.25], ["Cl", "8f", 0.1054, 0.2051, 0.6069], ["Cl", "8f", 0.1889, 0.4227, 0.9349]], "relaxed_in": "r²SCAN+U+rVV10 (U = 1.7 eV on Mn)", "starting_structure": "a calculated one from the Alexandria database"}, "ground_state": {"method": "r²SCAN+U+rVV10", "program": "dft", "energy_above_hull_meV_per_atom": 73, "band_gap_eV": 4.87, "magnetic_order": "ferromagnetic", "kind_of_order_is_decided_in_this_method": false}, "notes_on_the_results": {"notes": ["Both edges belong to the majority spin.", "The remaining notes are on the crystal's structure and ground state.", "The magnetic order is undecided, since the lowest states are too close to rank with confidence.", "The gap depends on the order: in r²SCAN+U+rVV10 and on the same k-points, another state, with opposed spins and no net moment, has a gap that is 0.26 eV wider."], "on_the_method": {"known_error": "We have no test on such salts of divalent manganese, and in our tests on ten ionic halides without moments, to which it gave 4 to 6 eV, HSE06 was 1.1 to 2.6 eV narrower than the measured band gap."}}, "run_times": {"this_property": ["HSE06 single point with band energies (16 atoms, 12 k-points, bands at 5 k-points, spin-polarised): 40 s on 16 vCPUs (AMD EPYC)."]}}